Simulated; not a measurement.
{"title": "On InF₃(01-12), HCOOH hands one HCOO to one In atom, and leaves with one of the surface's halogen atoms", "sort": "barrier of a ligand exchange", "process": "A model of a step in thermal atomic layer etching. Materials and reagents are varied systematically, so this pair needn't be a known or workable etch.", "equation": "F* + HCOOH → HCOO* + HF", "notation": "A star marks what is bound to the surface. Each gas is the one written molecule, though some would condense or form dimers, as those of Al and Ga do strongly.", "surface": "InF₃(01-12). The reacting atom is one of the top In atoms, chosen for its low coordination. It starts with 6 F as neighbours, of which no F is terminal. Only paths that hand the ligand to that atom were searched.", "series": [{"series": "On fluorides and fluorinated surfaces, HCOOH hands one HCOO to a metal atom, and leaves with one of the surface's halogen atoms", "what_changes": "the surface", "here": "InF₃(01-12)"}, {"series": "On InF₃(01-12), HL hands one L to one In atom, and leaves with one of the surface's halogen atoms", "what_changes": "the ligand L", "here": "HCOO"}], "method": {"slab": "The slab was cut from the crystal, at r²SCAN+rVV10's lattice, as a stoichiometric and nonpolar one whose ending the learned potential PET-MAD chose. Both its sides were relaxed in r²SCAN+rVV10 before its lowest atoms were held. As it relaxed, the face rebuilt itself, so that its top octahedra share edges in pairs, and none has a terminal F. For this record DFT relaxed all but the 24 held atoms of the slab's 96 (In₂₄F₇₂), in a periodic cell of 11.46 by 11.74 Å at 61° (1.17 nm²) that is 25 Å high.", "dft": "Plane-wave PAW DFT, with a cutoff of 570 eV (around which the plane waves fade out), the Γ point alone, Gaussian smearing of 0.02 eV and a dipole correction. Each gas is one molecule in a box, at the same cutoff. Structures were converged on r²SCAN+rVV10's own forces, to 0.03 eV/Å unless a doubt says otherwise, by our optimiser, in which a learned potential only chooses the next point. Each energy is then a single point with a search for lower electronic states, magnetic ones included. The values in HSE06-D3(BJ), rev-vdW-DF2, RPBE and ωB97M-V are such single points on r²SCAN+rVV10's structures, and not those methods' own minima or saddles. RPBE has no dispersion term, so can put a state that dispersion binds, as it does a large adsorbed molecule, far too high.", "search": "Paths were searched with the potential PET-MAD (PET-MAD-S 1.6, learned from r²SCAN without spin), with D3(BJ) added. From 32 choices of reacting atoms it relaxed 316 poses with the bonds half made, tried to climb from 53 of them to saddles, and drove the bonds from 30 other starts, and found 8 paths, repeats included. The choices were of these sorts: H goes to a bridging F of the same In atom; H goes to a bridging F that isn't bonded to that In atom. 3 of the lowest paths were then tried in the DFT run that was kept. The record gives one that runs downhill from the gas if there is one, and otherwise the lowest, preferring those without side reactions. Each saddle has a negative curvature in DFT, and was followed down on both sides. A lower path, or another reaction altogether, may exist. Any barrier between the gas and the path's start wasn't searched for in DFT. Where a path's products lie above its saddle, it was ranked mostly by their energy in the potential. The potential also searched for deeper bound states, from about 30 starts in which the ligand had already passed. By the potential, none was deep enough for its rise to the products to exceed the path's largest.", "zero_point_terms": "They are harmonic, from the vibrations of 7 atoms at and around the reacting bonds, with all the others held. None is given for a value whose free molecule isn't wholly among those atoms.", "warnings": "The optimiser's points go through the program's interface for dynamics, which can warn of a trajectory's energy whenever the search jumps to an unrelated structure. A real change of electronic state at a given structure shows against its single point, and is then listed as a doubt."}, "known_errors": ["This sort missed our check against the temperatures at which chlorosilanes begin to exchange Cl for F on fluoride powders, which tests only an order. Over 14 cases, the path's highest point over the free reagent in r²SCAN+rVV10 put 16 of 22 like pairs (73%) in the measured order, where the mark was 75% and chance gives 50%. No other reagent or sort of surface was tested. Si(CH₃)₄, which doesn't react, lay above SiCl₄ on 5 of the 5 fluorides that have both values, where the mark was 5 of 6. No single step's measured barrier was found.", "A search with twice the effort and another seed led DFT to a highest saddle or a product over 0.1 eV lower in 8 of 28 repeated cases (by up to 1.19 eV), and to another sort of outcome in 3. On bare oxides alone, it found a lower one in 4 of 7. A finer k-mesh changed 14 cases' energies by 0.003 eV on average (0.4% of their mean size), and by at most 0.01.", "Molecules and crystals passed our check of the changes between like cases, against measured or tabulated enthalpies, which include the vibrations that these energies lack. r²SCAN+rVV10's mean errors, with their shares of the enthalpies' mean size, were 0.17 eV (5%) for 19 sublimations of halides, 0.10 eV (9%) for 13 gaseous dimers and adducts, 0.31 eV (33%) for 9 gas reactions that each exchange two to four F for Cl (half of it from InF₃ alone) and 0.33 eV (35%) for 4 reactions that form gaseous acetylacetonates. In the first two groups its values mostly lie above the enthalpies. On r²SCAN+rVV10's structures the four shares were 4, 8, 50 and 52% in HSE06-D3(BJ); 11, 10, 39 and 46% in rev-vdW-DF2; 43, 42, 41 and 53% in RPBE; 4, 5, 35 and 24% in ωB97M-V.", "Energies are electronic ones, extrapolated to no smearing, with no zero-point, thermal or entropy terms and no spin–orbit coupling. They hold for this slab and coverage, and the slab's size wasn't varied for this case."], "doubts": ["Some of these results are doubtful; see the notes after them."], "reacting_bonds": {"site_and_mechanism": "H goes to a bridging F that isn't bonded to that In atom", "bonds_to_form": ["O100–In22", "H97–F77"], "bonds_to_break": ["H97–O98"], "bonds_free_to_break_or_stay": ["F77–In19", "F77–In24"]}, "outcome": "Two saddles were found on the path. The step's largest rise is from the adsorbed complex to the products apart.", "values": [{"quantity": "barrier", "definition": "The energy of saddle 1 less that of the adsorbed complex. It's the path's largest rise from a minimum to a later saddle. The path itself starts 0.27 eV above the latter, and no barrier between those two was calculated.", "eV": {"r²SCAN+rVV10": 1.0, "HSE06-D3(BJ)": 1.16, "rev-vdW-DF2": 0.99, "RPBE": 1.24, "ωB97M-V": 1.06}, "agreement": "The slab's 4 methods with dispersion span 0.17 eV, or 17% of r²SCAN+rVV10's value.", "zero_point_term_to_add_eV": {"r²SCAN+rVV10": -0.06}}, {"quantity": "saddle's energy from the gas", "definition": "The energy of saddle 1 less that of the reactants apart. It's negative where the saddle lies below the gas's level.", "eV": {"r²SCAN+rVV10": -0.19, "HSE06-D3(BJ)": 0.03, "rev-vdW-DF2": -0.08, "RPBE": 0.66, "ωB97M-V": -0.04}, "agreement": "The slab's 4 methods with dispersion lie on both sides of zero, and span 0.22 eV, or 116% of r²SCAN+rVV10's value. RPBE, without dispersion, has the opposite sign to r²SCAN+rVV10."}, {"quantity": "reverse barrier", "definition": "The energy of saddle 1 less that of the path's end. It's the largest such rise on the way back from the path's end.", "eV": {"r²SCAN+rVV10": 0.26, "HSE06-D3(BJ)": 0.3, "rev-vdW-DF2": 0.21, "RPBE": 0.27, "ωB97M-V": 0.32}, "agreement": "The slab's 4 methods with dispersion span 0.11 eV, or 42% of r²SCAN+rVV10's value.", "zero_point_term_to_add_eV": {"r²SCAN+rVV10": -0.06}}, {"quantity": "largest rise", "definition": "Each method's own largest rise from one state to a later one, between the reactants and the products, among the states that it calculated. In r²SCAN+rVV10 it's from the adsorbed complex to the products apart.", "eV": {"r²SCAN+rVV10": 1.25, "HSE06-D3(BJ)": 1.2, "rev-vdW-DF2": 1.12, "RPBE": 1.24, "ωB97M-V": 1.15}, "agreement": "The slab's 4 methods with dispersion span 0.13 eV, or 10% of r²SCAN+rVV10's value.", "zero_point_term_to_add_eV": {"r²SCAN+rVV10": -0.09}}, {"quantity": "adsorption energy", "definition": "The energy of the adsorbed complex less that of the reactants apart. It's negative where the gas binds, before it reacts. Only places near the reacting sites were searched.", "eV": {"r²SCAN+rVV10": -1.19, "HSE06-D3(BJ)": -1.13, "rev-vdW-DF2": -1.07, "RPBE": -0.58, "ωB97M-V": -1.1}, "agreement": "The slab's 4 methods with dispersion agree on the sign, and span 0.12 eV, or 10% of r²SCAN+rVV10's value. RPBE, without dispersion, has the same sign as r²SCAN+rVV10."}, {"quantity": "reaction energy", "definition": "The energy of the products apart less that of the reactants apart. It's negative where the step releases energy. The surface after was relaxed from this path's end, and may not be in its lowest form.", "eV": {"r²SCAN+rVV10": 0.06, "HSE06-D3(BJ)": 0.07, "rev-vdW-DF2": 0.05, "RPBE": 0.38, "ωB97M-V": 0.06}, "agreement": "The slab's 4 methods with dispersion agree on the sign, and span 0.02 eV. RPBE, without dispersion, has the same sign as r²SCAN+rVV10."}, {"quantity": "reaction energy before anything leaves", "definition": "The energy of the path's end less that of the reactants apart.", "eV": {"r²SCAN+rVV10": -0.45, "HSE06-D3(BJ)": -0.27, "rev-vdW-DF2": -0.29, "RPBE": 0.38, "ωB97M-V": -0.36}, "agreement": "The slab's 4 methods with dispersion agree on the sign, and span 0.18 eV, or 40% of r²SCAN+rVV10's value. RPBE, without dispersion, has the opposite sign to r²SCAN+rVV10."}, {"quantity": "desorption energy of what leaves", "definition": "The energy of the products apart less that of the path's end. It includes the surface's relaxation afterwards, and no barrier to it was searched for.", "eV": {"r²SCAN+rVV10": 0.51, "HSE06-D3(BJ)": 0.34, "rev-vdW-DF2": 0.34, "RPBE": -0.01, "ωB97M-V": 0.41}, "agreement": "The slab's 4 methods with dispersion agree on the sign, and span 0.17 eV, or 33% of r²SCAN+rVV10's value.", "zero_point_term_to_add_eV": {"r²SCAN+rVV10": -0.08}}, {"quantity": "reaction energy once the surface has settled", "definition": "The same equation's energy, with the surface after in the lowest form that a separate search found for the ligand on that atom. It was relaxed by DFT, at a cutoff of 570 eV throughout, and no path to it was calculated. This record's doubts don't cover that form.", "eV": {"r²SCAN+rVV10": -0.64, "rev-vdW-DF2": -0.59, "RPBE": -0.3, "HSE06-D3(BJ)": -0.67, "ωB97M-V": -0.65}, "agreement": "The slab's 4 methods with dispersion agree on the sign, and span 0.08 eV, or 13% of r²SCAN+rVV10's value. RPBE, without dispersion, has the same sign as r²SCAN+rVV10."}], "notes": ["Where two minima follow each other on the path, the saddle between them wasn't located. They can differ in conformation or in bonding.", "The potential also found a route to the products apart with no saddle, whose top it puts at -0.2 eV, so the gas may be able to leave without crossing this one.", "No rate is given, since the barrier or the vibrations that were calculated don't support one."], "states": {"about": "All of these are r²SCAN+rVV10's, unless a key names another method. An atom's number is its place in the cell, and a bonded neighbour is any atom within about 1.3 times the sum of the covalent radii, which at a saddle can be a mere contact. Energies count from the surface before the step, with any arriving gas far away. An imaginary wavenumber is from DFT's curvature along a direction that the optimiser's model gave, so its size is a lower limit. Stiff vibrations are the harmonic ones above 1300 cm⁻¹, of the atoms around the reacting bonds alone. A slab's gap and edges are those of the whole thin slab at its k-points, surface states and underside included, so they aren't the material's own. Where a molecule has no bound empty level, its LUMO is a state of its box. The dipole is the whole cell's, and is positive where its positive end is on top.", "in_order": [{"state": "the surface before the step", "is": "a minimum", "lengths_Å": {"F77–In19": 2.06, "F77–In24": 2.1}, "bonded_neighbours_Å": {"In19": "F77 2.06, F78 2.08, F80 2.09, F76 2.10, F87 2.11, F90 2.13", "In22": "F41 2.08, F42 2.08, F74 2.09, F86 2.09, F88 2.10, F91 2.13", "In24": "F70 2.06, F61 2.08, F86 2.10, F84 2.10, F77 2.10, F91 2.12", "F77": "In19 2.06, In24 2.10"}, "bader_charges_e": {"In19": 2.23, "In22": 2.23, "In24": 2.23, "F77": -0.74}, "gap_eV": {"r²SCAN+rVV10": 4.74, "HSE06-D3(BJ)": 6.19}, "band_edges_from_the_vacuum_eV": {"r²SCAN+rVV10": {"highest_filled": -9.61, "lowest_empty": -4.86}, "HSE06-D3(BJ)": {"highest_filled": -10.72, "lowest_empty": -4.54}}, "dipole_e_Å": -0.01}, {"state": "the arriving gas", "is": "a molecule of CH₂O₂", "lengths_Å": {"H97–O98": 0.97}, "stiff_vibrations_per_cm": [3709], "bonded_neighbours_Å": {"H97": "O98 0.97", "O98": "H97 0.97, C99 1.34", "O100": "C99 1.20"}, "bader_charges_e": {"H97": 0.59, "O98": -1.15, "O100": -1.21}, "homo_lumo_gap_eV": {"r²SCAN+rVV10": 6.06, "HSE06-D3(BJ)": 7.47}}, {"state": "the adsorbed complex", "is": "a minimum off the path, the lowest that was found with the gas whole, which may lie at another site", "energy_eV": -1.19, "lengths_Å": {"H97–O98": 1.05, "O100–In17": 2.15, "H97–F89": 1.35}, "stiff_vibrations_per_cm": [1416, 2338], "bonded_neighbours_Å": {"In17": "F68 2.04, F71 2.04, F69 2.07, F73 2.12, F70 2.12, O100 2.15", "F89": "In21 2.03", "H97": "O98 1.05", "O98": "H97 1.05, C99 1.27", "O100": "C99 1.24, In17 2.15"}, "bader_charges_e": {"In17": 2.24, "F89": -0.75, "H97": 0.69, "O98": -1.22, "O100": -1.27, "sum over the atoms from the gas": 0.05}, "gap_eV": {"r²SCAN+rVV10": 3.98, "HSE06-D3(BJ)": 5.24}, "dipole_e_Å": 0.16, "other_bonds_since_the_reactants": "In17–O100 formed, and In17–F89 parted"}, {"state": "the path's start", "is": "a minimum", "energy_eV": -0.92, "lengths_Å": {"O100–In22": 2.25, "H97–F77": 1.78, "H97–O98": 0.99, "F77–In19": 2.1, "F77–In24": 2.21}}, {"state": "saddle 1", "is": "a saddle", "energy_eV": -0.19, "lengths_Å": {"O100–In22": 2.22, "H97–F77": 1.22, "H97–O98": 1.14, "F77–In19": 2.07, "F77–In24": 4.28}, "angles_deg": {"O98–H97–F77": 167, "In19–F77–H97": 111, "In24–F77–H97": 98}, "imaginary_wavenumber_per_cm": 63, "stiff_vibrations_per_cm": [1399, 1500], "bonded_neighbours_Å": {"In19": "F80 2.06, F77 2.07, F87 2.08, F76 2.09, F78 2.10, F90 2.16", "In22": "F88 2.08, F74 2.10, F42 2.10, F41 2.14, F86 2.17, F91 2.36, O100 2.22", "In24": "F61 2.03, F91 2.03, F84 2.03, F70 2.04, F86 2.06", "F77": "H97 1.22, In19 2.07", "H97": "O98 1.14, F77 1.22", "O98": "H97 1.14, C99 1.30, In23 2.53", "O100": "C99 1.23, In22 2.22"}, "bader_charges_e": {"In19": 2.22, "In22": 2.23, "In24": 2.19, "F77": -0.73, "H97": 0.69, "O98": -1.25, "O100": -1.21}, "gap_eV": {"r²SCAN+rVV10": 3.94, "HSE06-D3(BJ)": 5.16}, "dipole_e_Å": 0.19, "other_bonds_since_the_reactants": "In23–O98 formed"}, {"state": "intermediate 1", "is": "a minimum", "energy_eV": -0.2, "lengths_Å": {"O100–In22": 2.22, "H97–F77": 1.4, "H97–O98": 1.05, "F77–In19": 2.03, "F77–In24": 4.28}}, {"state": "intermediate 2", "is": "a minimum", "energy_eV": -0.47, "lengths_Å": {"O100–In22": 2.14, "H97–F77": 1.31, "H97–O98": 1.08, "F77–In19": 2.07, "F77–In24": 4.42}, "other_bonds_since_the_reactants": "In19–F91 formed, and In22–F91 parted"}, {"state": "saddle 2", "is": "a saddle", "energy_eV": -0.4, "lengths_Å": {"O100–In22": 2.11, "H97–F77": 1.03, "H97–O98": 1.39, "F77–In19": 2.22, "F77–In24": 4.5}, "angles_deg": {"O98–H97–F77": 165, "In19–F77–H97": 105, "In24–F77–H97": 89}, "imaginary_wavenumber_per_cm": 49, "stiff_vibrations_per_cm": [2110], "bonded_neighbours_Å": {"In19": "F87 2.06, F76 2.09, F80 2.12, F78 2.13, F90 2.21, F77 2.22, F91 2.26", "In22": "F42 2.06, F41 2.07, F88 2.10, F86 2.10, F74 2.10, O100 2.11", "In24": "F61 2.01, F70 2.02, F86 2.03, F91 2.04, F84 2.07", "F77": "H97 1.03, In19 2.22", "H97": "F77 1.03", "O98": "C99 1.26", "O100": "C99 1.26, In22 2.11"}, "bader_charges_e": {"In19": 2.25, "In22": 2.21, "In24": 2.21, "F77": -0.74, "H97": 0.72, "O98": -1.25, "O100": -1.24}, "gap_eV": {"r²SCAN+rVV10": 3.6, "HSE06-D3(BJ)": 4.78}, "dipole_e_Å": 0.09, "other_bonds_since_the_reactants": "In19–F91 formed, and In22–F91 parted"}, {"state": "the path's end", "is": "a minimum", "energy_eV": -0.45, "lengths_Å": {"O100–In22": 2.12, "H97–F77": 0.96, "H97–O98": 1.7, "F77–In19": 2.36, "F77–In24": 4.53}, "stiff_vibrations_per_cm": [3283], "bonded_neighbours_Å": {"In19": "F87 2.04, F76 2.08, F78 2.11, F80 2.12, F90 2.19, F91 2.23, F77 2.36", "In22": "F42 2.06, F41 2.08, F88 2.09, F86 2.09, F74 2.11, O100 2.12", "In24": "F61 2.01, F70 2.02, F86 2.03, F91 2.05, F84 2.06", "F77": "H97 0.96, In19 2.36", "H97": "F77 0.96", "O98": "C99 1.26, In23 2.31", "O100": "C99 1.25, In22 2.12"}, "bader_charges_e": {"In19": 2.24, "In22": 2.21, "In24": 2.21, "F77": -0.75, "H97": 0.74, "O98": -1.26, "O100": -1.24}, "gap_eV": {"r²SCAN+rVV10": 3.73, "HSE06-D3(BJ)": 4.92}, "dipole_e_Å": 0.16, "other_bonds_since_the_reactants": "In19–F91 and In23–O98 formed, and In22–F91 parted"}, {"state": "the surface after the step", "is": "a minimum", "lengths_Å": {"O100–In22": 2.11}, "bonded_neighbours_Å": {"In19": "F87 2.03, F78 2.07, F76 2.09, F80 2.10, F90 2.14, F91 2.18", "In22": "F42 2.07, F41 2.08, F88 2.08, F86 2.09, F74 2.12, O100 2.11", "In24": "F70 2.01, F61 2.01, F86 2.02, F84 2.06, F91 2.08", "O98": "C99 1.24, In23 2.18", "O100": "C99 1.27, In22 2.11"}, "bader_charges_e": {"In19": 2.23, "In22": 2.2, "In24": 2.21, "O98": -1.25, "O100": -1.24}, "gap_eV": {"r²SCAN+rVV10": 3.24, "HSE06-D3(BJ)": 4.44}, "band_edges_from_the_vacuum_eV": {"r²SCAN+rVV10": {"highest_filled": -7.9, "lowest_empty": -4.66}, "HSE06-D3(BJ)": {"highest_filled": -8.77, "lowest_empty": -4.33}}, "dipole_e_Å": 0.1, "other_bonds_since_the_reactants": "In19–F91 and In23–O98 formed, and In22–F91 parted"}, {"state": "the leaving gas", "is": "a molecule of HF", "lengths_Å": {"H97–F77": 0.92}, "stiff_vibrations_per_cm": [4093], "bonded_neighbours_Å": {"F77": "H97 0.92", "H97": "F77 0.92"}, "bader_charges_e": {"F77": -0.72, "H97": 0.72}, "homo_lumo_gap_eV": {"r²SCAN+rVV10": 9.74, "HSE06-D3(BJ)": 10.74}}]}, "structures": {"about": "Positions in Å of the reacting groups and the atoms that hold them, with the vacuum along +z. The minima and saddles are r²SCAN+rVV10's. The slab is periodic in its plane, so two bonded atoms may be printed a cell apart.", "the path's start": "In19 7.18 4.98 14.88; In22 7.71 10.10 15.12; In23 4.33 7.71 14.86; In24 10.18 7.71 14.81; F41 6.04 11.33 15.48; F42 7.16 10.78 13.16; F61 10.16 6.82 12.96; F70 11.35 6.17 15.46; F74 9.04 11.62 15.66; F76 9.06 4.07 14.92; F77 8.40 6.58 15.49; F78 7.24 5.89 13.01; F80 6.32 3.45 13.75; F84 12.04 8.68 14.72; F86 9.02 9.12 13.80; F87 5.57 6.18 15.50; F88 6.20 8.64 14.91; F90 6.09 3.72 16.20; F91 9.34 8.90 16.26; H97 7.72 7.53 16.84; O98 7.30 7.64 17.73; C99 7.03 8.88 18.00; O100 7.14 9.86 17.28; H101 6.64 9.00 19.02", "saddle 1": "In19 7.03 4.66 15.04; In22 7.60 9.95 14.99; In23 4.42 7.67 14.93; In24 10.42 7.87 14.65; F41 5.94 11.25 15.35; F42 7.23 10.80 13.10; F61 10.05 6.86 12.93; F70 11.31 6.19 15.40; F74 8.94 11.35 15.78; F76 9.05 4.15 14.99; F77 7.39 5.72 16.78; F78 7.30 5.64 13.21; F80 6.33 3.11 13.87; F84 12.33 8.56 14.62; F86 9.43 9.52 13.91; F87 5.30 5.81 15.14; F88 6.27 8.48 14.35; F90 5.79 3.41 16.30; F91 8.80 8.11 15.85; H97 6.59 6.63 16.91; O98 6.00 7.61 16.90; C99 6.67 8.51 17.55; O100 7.00 9.60 17.10; H101 6.95 8.25 18.58", "saddle 2": "In19 7.18 4.95 15.13; In22 7.52 10.18 14.98; In23 4.38 7.75 14.92; In24 10.29 7.50 14.70; F41 5.81 11.22 15.54; F42 7.26 10.91 13.07; F61 10.18 6.77 12.83; F70 11.40 6.02 15.51; F74 8.90 11.66 15.56; F76 9.12 4.16 15.14; F77 7.12 5.59 17.25; F78 7.33 5.74 13.16; F80 6.50 3.35 13.90; F84 12.06 8.56 14.81; F86 9.30 9.23 14.38; F87 5.43 6.02 15.25; F88 6.18 8.68 14.40; F90 5.86 3.58 16.27; F91 8.53 6.74 15.40; H97 6.61 6.48 17.24; O98 6.20 7.79 17.06; C99 7.18 8.45 17.48; O100 7.73 9.45 16.95; H101 7.65 8.12 18.42", "the path's end": "In19 7.19 4.92 15.06; In22 7.51 10.16 14.94; In23 4.43 7.78 15.00; In24 10.29 7.46 14.71; F41 5.79 11.19 15.50; F42 7.28 10.94 13.05; F61 10.17 6.76 12.83; F70 11.41 6.01 15.55; F74 8.91 11.60 15.57; F76 9.13 4.15 15.13; F77 7.01 5.69 17.28; F78 7.37 5.74 13.12; F80 6.47 3.33 13.86; F84 12.04 8.54 14.76; F86 9.29 9.20 14.42; F87 5.45 5.98 15.20; F88 6.23 8.64 14.30; F90 5.94 3.57 16.25; F91 8.51 6.69 15.40; H97 6.34 6.37 17.19; O98 5.68 7.92 16.94; C99 6.65 8.56 17.45; O100 7.43 9.37 16.91; H101 6.85 8.35 18.51"}, "notes_on_the_results": {"doubts": ["DFT also followed a path whose top lies 0.80 eV lower. It was passed over for a side reaction or for its product, so there may be an easier way.", "In the adsorbed complex, from which the barrier counts, the gas is bonded to In17 and not to the reacting site. It binds there by 1.19 eV in r²SCAN+rVV10, so much of that value may be its release, and not the reaction's own barrier.", "This path leaves the surface 0.70 eV above its lowest form, so its reaction energy, and any rise to its products, overstate what the exchange has to cost."]}, "run_times": ["search for a molecule's low forms with the learned potential OrbMol-v2, 2 runs (2 to 5 atoms): 11 to 16 s each on 8 vCPUs (AMD EPYC).", "search for the step's paths with the learned potential PET-MAD and D3(BJ), 2 runs (101 atoms): 4,691 to 7,186 s each on 16 vCPUs (Intel Xeon).", "r²SCAN+rVV10 relaxation, with the learned potential PET-MAD choosing the steps, 13 runs (96 to 101 atoms): 27 to 210 s each on 16 vCPUs (AMD EPYC, AMD EPYC 9755, Intel Xeon).", "r²SCAN+rVV10 single point, with a search for lower electronic states, 19 runs (96 to 101 atoms): 41 to 143 s each on 16 vCPUs (AMD EPYC, AMD EPYC 9755, Intel Xeon, Intel Xeon 6975P-C).", "r²SCAN+rVV10 relaxation of a molecule in the DFT code, with the learned potential PET-MAD choosing the steps, 4 runs (2 to 5 atoms): 15 to 23 s each on 8 vCPUs (AMD EPYC, AMD EPYC 9755, Intel Xeon).", "r²SCAN+rVV10 single point of a molecule in the DFT code, with a search for lower electronic states, 6 runs (2 to 5 atoms): 14 to 76 s each on 8 vCPUs (AMD EPYC, AMD EPYC 9755, Intel Xeon).", "r²SCAN+rVV10 search for saddles and their ends in the DFT code, with the learned potential PET-MAD choosing the steps, 2 runs (101 atoms): 6,000 to 6,982 s each on 16 vCPUs (AMD EPYC, Intel Xeon).", "search for the lowest product with the learned potential PET-MAD and D3(BJ) (101 atoms): 276 s on 16 vCPUs (Intel Xeon).", "rev-vdW-DF2 single point of a molecule in the DFT code, with a search for lower electronic states, 4 runs (2 to 5 atoms): 14 to 31 s each on 8 vCPUs (AMD EPYC).", "RPBE single point of a molecule in the DFT code, with a search for lower electronic states, 4 runs (2 to 5 atoms): 8 to 21 s each on 8 vCPUs (AMD EPYC).", "HSE06-D3(BJ) single point of a molecule in the DFT code, with a search for lower electronic states, 4 runs (2 to 5 atoms): 13 to 81 s each on 8 vCPUs (AMD EPYC, Intel Xeon).", "ωB97M-V single point of a molecule in the DFT code, with a search for lower electronic states, 4 runs (2 to 5 atoms): 36 to 93 s each on 8 vCPUs (AMD EPYC).", "rev-vdW-DF2 single point, with a search for lower electronic states, 5 runs (96 to 101 atoms): 27 to 117 s each on 16 vCPUs (AMD EPYC, Intel Xeon, Intel Xeon Platinum 8488C).", "RPBE single point, with a search for lower electronic states, 5 runs (96 to 101 atoms): 19 to 110 s each on 16 vCPUs (AMD EPYC, Intel Xeon).", "HSE06-D3(BJ) single point, with a search for lower electronic states, 2 runs (96 atoms): 10 to 15 s each on one H200.", "ωB97M-V single point, with a search for lower electronic states, 2 runs (96 atoms): 17 to 20 s each on one H200.", "HSE06-D3(BJ) single point, with a search for lower electronic states, 2 runs (99 to 101 atoms): 15 to 29 s each on one H100.", "ωB97M-V single point, with a search for lower electronic states, 2 runs (99 to 101 atoms): 24 to 39 s each on one H100.", "r²SCAN+rVV10 force constants by finite differences in the DFT code, 9 runs (96 to 101 atoms): 141 to 1,192 s each on 16 vCPUs (AMD EPYC, AMD EPYC 9755, Intel Xeon, Intel Xeon 6975P-C).", "r²SCAN+rVV10 force constants by finite differences in the DFT code, 3 runs (2 to 5 atoms): 41 to 187 s each on 8 vCPUs (AMD EPYC, Intel Xeon).", "rev-vdW-DF2 single points on 5 structures in the DFT code, with a search for lower electronic states (101 atoms): 183 s on 16 vCPUs (AMD EPYC).", "RPBE single points on 5 structures in the DFT code, with a search for lower electronic states (101 atoms): 220 s on 16 vCPUs (AMD EPYC).", "HSE06-D3(BJ) single points on 5 structures in the DFT code, with a search for lower electronic states (101 atoms): 77 s on one H100.", "ωB97M-V single points on 5 structures in the DFT code, with a search for lower electronic states (101 atoms): 153 s on one H100.", "search for bound states with the learned potential PET-MAD and D3(BJ) (101 atoms): 252 s on 16 vCPUs (AMD EPYC).", "search for low forms with the learned potential PET-MAD and D3(BJ) (99 atoms): 712 s on 16 vCPUs (AMD EPYC).", "HSE06-D3(BJ) single point, with a search for lower electronic states (99 atoms): 184 s on 16 vCPUs (AMD EPYC).", "ωB97M-V single point, with a search for lower electronic states (99 atoms): 1,912 s on 16 vCPUs (Intel Xeon).", "r²SCAN+rVV10 relaxation of a molecule in the DFT code, with the learned potential OrbMol-v2 choosing the steps, 2 runs (2 to 5 atoms): 12 to 16 s each on 16 vCPUs (AMD EPYC)."]}